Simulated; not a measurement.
{"formula": "In4As3P", "space_group": "P-43m", "property": "surface energy and band edges", "of": {"face": "(1 0 0)", "termination": "half a plane of As, with 2 In at 1.53 Å beneath it as cut"}, "method": {"name": "r²SCAN+rVV10 on a slab, with HSE06 for the band edges that are marked so", "program": "dft", "known_error": "In our tests on ten faces, ionisation energies were on average 0.4 eV off in HSE06 and 0.8 in r²SCAN, and up to 1.1 and 1.7 too low (MgO), and seven faces' affinities 0.3 and 0.4 eV off on average, and up to 0.9 and 1.2; the surface energy is untested."}, "notes": ["The cut leaves half of one plane on each side, and a face that ends in a whole plane can have very different values.", "The cut breaks 11.0 In–As (2.63 Å) bonds per nm², for the two new faces together.", "The slab is bare and stoichiometric. A learned potential (PET-OMat) chose its cut and starting positions, from which r²SCAN+rVV10 relaxed it, with its middle held. A reconstruction may have been missed."], "caution": "Some of these results are doubtful; see the notes after them.", "structure": {"cell": {"a": 6.032}, "sites": [["In", "4e", 0.246, 0.246, 0.246], ["As", "3c", 0, 0.5, 0.5], ["P", "1a", 0, 0, 0]], "relaxed_in": "r²SCAN+rVV10", "starting_structure": "an ordered model of a disordered alloy, made by putting other elements into a structure from the Materials Project or the Crystallography Open Database and relaxing it with the learned potential PET-OMat", "slab": {"atoms": 64, "thickness_A": 24.1, "surface_cell": {"a": 6.03, "b": 12.06, "gamma": 90.0}}}, "values": {"surface_energy_J_per_m2": 0.91, "ionisation_energy_eV": 5.17, "electron_affinity_eV": 4.82, "ionisation_energy_hse06_eV": 5.32, "electron_affinity_hse06_eV": 4.66, "gap_at_face_eV": 0.35, "tensile_surface_stress_averaged_over_directions_N_per_m": 1.1, "outer_atoms_move_out_from_slab_middle_A": {"As": 0.06}}, "ground_state": {"method": "r²SCAN+rVV10", "program": "dft", "energy_above_hull_meV_per_atom": 3, "magnetic_order": "none"}, "notes_on_the_results": {"notes": ["Relaxing forms new As–As bonds of 2.49 Å.", "It moves In atoms by up to 1.4 Å, so the values are of a face that has rearranged, and may no longer end as it was cut.", "The remaining notes are on the crystal's structure and ground state.", "In r²SCAN+rVV10, a gap as narrow as this crystal's is often half the real one, or less."]}, "run_times": {"this_property": ["The learned potential PET-OMat, first guess at the structure, which DFT may not use (8 atoms): 9 s on 4 vCPUs (Intel Xeon).", "The learned potential PET-OMat, screening and relaxations of candidate slabs, 4 runs (at most 128 atoms): from 51 s (1 face) to 3.1 min (9 faces) on 16 vCPUs (AMD EPYC), summing to 5.9 min.", "r²SCAN+rVV10 single point, 14 runs (cell with vacuum): from 22 s (40 atoms, 16 k-points) to 5.0 min (64 atoms, 42 k-points) on 16 vCPUs (AMD EPYC), summing to 19 min.", "r²SCAN+rVV10 single point, 7 runs: from 11 s (8 atoms, 160 k-points) to 3.2 min (8 atoms, 1,134 k-points) on 4 vCPUs (AMD EPYC), summing to 6.5 min.", "r²SCAN+rVV10 relaxation in a fixed cell, 4 runs (cell with vacuum): from 32 s (24 atoms, 12 k-points, 4 steps) to 2.7 min (48 atoms, 8 k-points, 14 steps) on 16 vCPUs (AMD EPYC), summing to 5.7 min.", "r²SCAN+rVV10 single point with band energies, 2 runs (cell with vacuum): 63 s (40 atoms, 20 k-points, bands at 16 k-points) and 2.2 min (64 atoms, 15 k-points, bands at 14 k-points) on 16 vCPUs (AMD EPYC).", "r²SCAN+rVV10 single point with band energies (8 atoms, 5×5×5 k-mesh, bands at 1 k-point): 7 s on 4 vCPUs (AMD EPYC).", "HSE06 single point with band energies (8 atoms, 5×5×5 k-mesh, bands at 2 k-points): 32 s on 16 vCPUs (AMD EPYC).", "HSE06 single point, 2 runs (6 k-points, cell with vacuum): 5.1 min (24 atoms) and 41 min (48 atoms) on 16 vCPUs (AMD EPYC).", "Together these used 22 vCPU-hours.", "These runs were for 6 cuts of its faces together."]}}